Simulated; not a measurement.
{"material": "amorphous Hf₀.₆Ta₀.₄O₂.₂ on GaN", "family": "amorphous insulators on GaN and silicon carbide", "design": {"channel": "GaN", "host": "Hf", "guest": "Ta", "share": 0.4, "nitrogen": 0}, "what": "one periodic stack of amorphous Hf₀.₆Ta₀.₄O₂.₂ and GaN(0001), with two interfaces", "formula": "Ga120Hf18Ta12H18N120O75", "method": "Quenched from the melt with the learned potential PET-MAD, and partly relaxed in r²SCAN with the channel's inner planes held. The barriers use this stack's line-up, HSE06 edges for the channel, and dielectric-dependent PBE0 edges for the vibrating glass. The channel is two mirrored halves, whose backs are capped with hydrogen and face each other across a gap.", "check_against_measurements": {"summary": "Barriers for holes were compared with 18 photoemission values from three groups, mostly of simple oxides on GaN. A change of insulator within one group's values was 0.63 eV off, against 1.03 eV for predicting no change, but among the metal oxides alone it was hardly better than predicting no change. Barriers for electrons failed the same check (1.6 eV off, no better than no change), and oxynitrides, the interface's own dipole and the other properties are unchecked.", "properties": {"barrier for holes": {"bar": "missed, with an error in a change of 0.63 eV, where 0.5 was allowed and predicting no change gives 1.03", "least_change_taken_as_resolved": "0.65 eV"}}, "failed": {"barrier for electrons": "an error in a change of 1.63 eV, against a bar of 0.50 and 1.60 for predicting no change"}}, "known_limit": "Against 12 measured cases on GaN and SiC, ten of this method's conduction edges were within about 0.8 eV, as often high as low. MgO's was about 3 eV too low, and that of an oxide of Al and Ti 1.5 eV too high. So a change in the barrier for electrons between insulators was no better than predicting none.", "caveats": ["By our own rule, a cell is partly crystallised if its cations' strongest Bragg peak is over half a perfect crystal's. Glassy ones have 0.15 to 0.4 of it, and some lie between.", "The hybrid's gaps of these glasses can miss those of real films by about 2 eV either way. Silica's is 9.9 eV against a measured 8.9 (Afanas'ev and Stesmans, 2000), and MgO's barriers on GaN are 2.3 eV for holes and 0.1 for electrons, against a measured 1.2 and 2.8 (Supardan and colleagues, 2019)."], "against_photoemission": "This very pair wasn't compared. In the check's HfO₂ on GaN, the barrier for holes is 0.31 eV above the median of 2 series of measurements (whose values span 1.3 eV). This design may miss by another amount.", "quench_ps": 13.8, "partly_crystallised": false, "strongest_bragg_peak_of_the_cations": 0.266, "barriers_ev": {"electrons": 1.254, "holes": 1.501}, "r2scan_gap_at_one_k_point_ev": 2.249, "largest_force_left_ev_angstrom": 0.057, "structure_from_learned_potential": {"lattice_angstrom": [[9.567, 5.524, 0.0], [-9.567, 5.524, 0.0], [0.0, 0.0, 43.954]], "sites_fractional": [["Ga", 0.9943, 0.4971, 0.6378], ["Ga", 0.1648, 0.8334, 0.6392], ["Ga", 0.0018, 0.0018, 0.6409], ["Ga", 0.1675, 0.3365, 0.6373], ["Ga", 0.3354, 0.6699, 0.6384], ["Ga", 0.3314, 0.1677, 0.6364], ["Ga", 0.4977, 0.5009, 0.6388], ["Ga", 0.6635, 0.8356, 0.6371], ["Ga", 0.4978, 0.0006, 0.6382], ["Ga", 0.6628, 0.3358, 0.6375], ["Ga", 0.8318, 0.6656, 0.637], ["Ga", 0.8299, 0.1639, 0.6355], ["N", 0.1643, 0.665, 0.6251], ["N", 0.3313, 0.9998, 0.6233], ["N", 0.1641, 0.1688, 0.6236], ["N", 0.3332, 0.5022, 0.6236], ["N", 0.4987, 0.8347, 0.6226], ["N", 0.4972, 0.3357, 0.6229], ["N", 0.6643, 0.6671, 0.6239], ["N", 0.8342, 0.9976, 0.6237], ["N", 0.6645, 0.1692, 0.6237], ["N", 0.8312, 0.4999, 0.6228], ["N", 0.9979, 0.8336, 0.6242], ["N", 0.9993, 0.3336, 0.623], ["Ga", 0.1665, 0.6667, 0.58], ["Ga", 0.3331, 0.9996, 0.5793], ["Ga", 0.1657, 0.1666, 0.5793], ["Ga", 0.3336, 0.5004, 0.5793], ["Ga", 0.4999, 0.8334, 0.5789], ["Ga", 0.4997, 0.334, 0.579], ["Ga", 0.666, 0.6663, 0.5794], ["Ga", 0.8342, 0.999, 0.5793], ["Ga", 0.6659, 0.1668, 0.5792], ["Ga", 0.8331, 0.5, 0.5789], ["Ga", 0.0001, 0.8339, 0.5798], ["Ga", 0.0005, 0.334, 0.5789], ["N", 0.0, 0.5, 0.5647], ["N", 0.1667, 0.8333, 0.5647], ["N", 0.0, 0.0, 0.5647], ["N", 0.1667, 0.3333, 0.5647], ["N", 0.3333, 0.6667, 0.5647], ["N", 0.3333, 0.1667, 0.5647], ["N", 0.5, 0.5, 0.5647], ["N", 0.6667, 0.8333, 0.5647], ["N", 0.5, 0.0, 0.5647], ["N", 0.6667, 0.3333, 0.5647], ["N", 0.8333, 0.6667, 0.5647], ["N", 0.8333, 0.1667, 0.5647], ["Ga", 0.0, 0.5, 0.5202], ["Ga", 0.1667, 0.8333, 0.5202], ["Ga", 0.0, 0.0, 0.5202], ["Ga", 0.1667, 0.3333, 0.5202], ["Ga", 0.3333, 0.6667, 0.5202], ["Ga", 0.3333, 0.1667, 0.5202], ["Ga", 0.5, 0.5, 0.5202], ["Ga", 0.6667, 0.8333, 0.5202], ["Ga", 0.5, 0.0, 0.5202], ["Ga", 0.6667, 0.3333, 0.5202], ["Ga", 0.8333, 0.6667, 0.5202], ["Ga", 0.8333, 0.1667, 0.5202], ["N", 0.1667, 0.6667, 0.5056], ["N", 0.3333, 1.0, 0.5056], ["N", 0.1667, 0.1667, 0.5056], ["N", 0.3333, 0.5, 0.5056], ["N", 0.5, 0.8333, 0.5056], ["N", 0.5, 0.3333, 0.5056], ["N", 0.6667, 0.6667, 0.5056], ["N", 0.8333, 1.0, 0.5056], ["N", 0.6667, 0.1667, 0.5056], ["N", 0.8333, 0.5, 0.5056], ["N", 0.0, 0.8333, 0.5056], ["N", 1.0, 0.3333, 0.5056], ["Ga", 0.1667, 0.6667, 0.4611], ["Ga", 0.3333, 1.0, 0.4611], ["Ga", 0.1667, 0.1667, 0.4611], ["Ga", 0.3333, 0.5, 0.4611], ["Ga", 0.5, 0.8333, 0.4611], ["Ga", 0.5, 0.3333, 0.4611], ["Ga", 0.6667, 0.6667, 0.4611], ["Ga", 0.8333, 1.0, 0.4611], ["Ga", 0.6667, 0.1667, 0.4611], ["Ga", 0.8333, 0.5, 0.4611], ["Ga", 0.0, 0.8333, 0.4611], ["Ga", 1.0, 0.3333, 0.4611], ["N", 0.0, 0.5, 0.4465], ["N", 0.1667, 0.8333, 0.4465], ["N", 0.0, 0.0, 0.4465], ["N", 0.1667, 0.3333, 0.4465], ["N", 0.3333, 0.6667, 0.4465], ["N", 0.3333, 0.1667, 0.4465], ["N", 0.5, 0.5, 0.4465], ["N", 0.6667, 0.8333, 0.4465], ["N", 0.5, 0.0, 0.4465], ["N", 0.6667, 0.3333, 0.4465], ["N", 0.8333, 0.6667, 0.4465], ["N", 0.8333, 0.1667, 0.4465], ["Ga", 0.0, 0.5, 0.402], ["Ga", 0.1667, 0.8333, 0.402], ["Ga", 0.0, 0.0, 0.402], ["Ga", 0.1667, 0.3333, 0.402], ["Ga", 0.3333, 0.6667, 0.402], ["Ga", 0.3333, 0.1667, 0.402], ["Ga", 0.5, 0.5, 0.402], ["Ga", 0.6667, 0.8333, 0.402], ["Ga", 0.5, 0.0, 0.402], ["Ga", 0.6667, 0.3333, 0.402], ["Ga", 0.8333, 0.6667, 0.402], ["Ga", 0.8333, 0.1667, 0.402], ["N", 0.1667, 0.6667, 0.3874], ["N", 0.3333, 1.0, 0.3874], ["N", 0.1667, 0.1667, 0.3874], ["N", 0.3333, 0.5, 0.3874], ["N", 0.5, 0.8333, 0.3874], ["N", 0.5, 0.3333, 0.3874], ["N", 0.6667, 0.6667, 0.3874], ["N", 0.8333, 1.0, 0.3874], ["N", 0.6667, 0.1667, 0.3874], ["N", 0.8333, 0.5, 0.3874], ["N", 0.0, 0.8333, 0.3874], ["N", 1.0, 0.3333, 0.3874], ["H", 0.3333, 1.0, 0.3642], ["H", 0.1667, 0.1667, 0.3642], ["H", 0.3333, 0.5, 0.3642], ["H", 0.5, 0.8333, 0.3642], ["H", 0.6667, 0.6667, 0.3642], ["H", 0.6667, 0.1667, 0.3642], ["H", 0.8333, 0.5, 0.3642], ["H", 0.0, 0.8333, 0.3642], ["H", 1.0, 0.3333, 0.3642], ["Ga", 0.9985, 0.5028, 0.0015], ["Ga", 0.1709, 0.8323, 0.9999], ["Ga", 0.9997, 0.9957, 0.9998], ["Ga", 0.1683, 0.3354, 0.0017], ["Ga", 0.3326, 0.6659, 0.0007], ["Ga", 0.3325, 0.1643, 0.9995], ["Ga", 0.4982, 0.4997, 0.9974], ["Ga", 0.661, 0.8263, 0.0005], ["Ga", 0.5038, 1.0, 0.9986], ["Ga", 0.6707, 0.3376, 0.9995], ["Ga", 0.8359, 0.6675, 0.9997], ["Ga", 0.8332, 0.1628, 0.9995], ["N", 0.1675, 0.666, 0.0156], ["N", 0.3377, 0.0005, 0.0142], ["N", 0.1654, 0.1635, 0.0147], ["N", 0.3353, 0.5015, 0.0153], ["N", 0.499, 0.8339, 0.0148], ["N", 0.4999, 0.3332, 0.0127], ["N", 0.6671, 0.6639, 0.014], ["N", 0.832, 0.9944, 0.0142], ["N", 0.6679, 0.1682, 0.0134], ["N", 0.8328, 0.5021, 0.0158], ["N", 0.0037, 0.8325, 0.0142], ["N", 0.9968, 0.3326, 0.014], ["Ga", 0.1671, 0.6669, 0.0594], ["Ga", 0.3343, 0.0001, 0.0586], ["Ga", 0.1666, 0.1659, 0.0589], ["Ga", 0.3344, 0.5006, 0.0591], ["Ga", 0.4997, 0.8337, 0.0591], ["Ga", 0.5, 0.3338, 0.058], ["Ga", 0.6666, 0.6659, 0.0585], ["Ga", 0.8334, 0.9991, 0.0588], ["Ga", 0.6667, 0.167, 0.0584], ["Ga", 0.8332, 0.5005, 0.0595], ["Ga", 0.0005, 0.833, 0.0588], ["Ga", 0.9992, 0.3332, 0.0588], ["N", 0.0, 0.5, 0.0736], ["N", 0.1667, 0.8333, 0.0736], ["N", 0.0, 0.0, 0.0736], ["N", 0.1667, 0.3333, 0.0736], ["N", 0.3333, 0.6667, 0.0736], ["N", 0.3333, 0.1667, 0.0736], ["N", 0.5, 0.5, 0.0736], ["N", 0.6667, 0.8333, 0.0736], ["N", 0.5, 0.0, 0.0736], ["N", 0.6667, 0.3333, 0.0736], ["N", 0.8333, 0.6667, 0.0736], ["N", 0.8333, 0.1667, 0.0736], ["Ga", 0.0, 0.5, 0.1182], ["Ga", 0.1667, 0.8333, 0.1182], ["Ga", 0.0, 0.0, 0.1182], ["Ga", 0.1667, 0.3333, 0.1182], ["Ga", 0.3333, 0.6667, 0.1182], ["Ga", 0.3333, 0.1667, 0.1182], ["Ga", 0.5, 0.5, 0.1182], ["Ga", 0.6667, 0.8333, 0.1182], ["Ga", 0.5, 0.0, 0.1182], ["Ga", 0.6667, 0.3333, 0.1182], ["Ga", 0.8333, 0.6667, 0.1182], ["Ga", 0.8333, 0.1667, 0.1182], ["N", 0.1667, 0.6667, 0.1327], ["N", 0.3333, 1.0, 0.1327], ["N", 0.1667, 0.1667, 0.1327], ["N", 0.3333, 0.5, 0.1327], ["N", 0.5, 0.8333, 0.1327], ["N", 0.5, 0.3333, 0.1327], ["N", 0.6667, 0.6667, 0.1327], ["N", 0.8333, 1.0, 0.1327], ["N", 0.6667, 0.1667, 0.1327], ["N", 0.8333, 0.5, 0.1327], ["N", 0.0, 0.8333, 0.1327], ["N", 1.0, 0.3333, 0.1327], ["Ga", 0.1667, 0.6667, 0.1773], ["Ga", 0.3333, 1.0, 0.1773], ["Ga", 0.1667, 0.1667, 0.1773], ["Ga", 0.3333, 0.5, 0.1773], ["Ga", 0.5, 0.8333, 0.1773], ["Ga", 0.5, 0.3333, 0.1773], ["Ga", 0.6667, 0.6667, 0.1773], ["Ga", 0.8333, 1.0, 0.1773], ["Ga", 0.6667, 0.1667, 0.1773], ["Ga", 0.8333, 0.5, 0.1773], ["Ga", 0.0, 0.8333, 0.1773], ["Ga", 1.0, 0.3333, 0.1773], ["N", 0.0, 0.5, 0.1918], ["N", 0.1667, 0.8333, 0.1918], ["N", 0.0, 0.0, 0.1918], ["N", 0.1667, 0.3333, 0.1918], ["N", 0.3333, 0.6667, 0.1918], ["N", 0.3333, 0.1667, 0.1918], ["N", 0.5, 0.5, 0.1918], ["N", 0.6667, 0.8333, 0.1918], ["N", 0.5, 0.0, 0.1918], ["N", 0.6667, 0.3333, 0.1918], ["N", 0.8333, 0.6667, 0.1918], ["N", 0.8333, 0.1667, 0.1918], ["Ga", 0.0, 0.5, 0.2364], ["Ga", 0.1667, 0.8333, 0.2364], ["Ga", 0.0, 0.0, 0.2364], ["Ga", 0.1667, 0.3333, 0.2364], ["Ga", 0.3333, 0.6667, 0.2364], ["Ga", 0.3333, 0.1667, 0.2364], ["Ga", 0.5, 0.5, 0.2364], ["Ga", 0.6667, 0.8333, 0.2364], ["Ga", 0.5, 0.0, 0.2364], ["Ga", 0.6667, 0.3333, 0.2364], ["Ga", 0.8333, 0.6667, 0.2364], ["Ga", 0.8333, 0.1667, 0.2364], ["N", 0.1667, 0.6667, 0.2509], ["N", 0.3333, 1.0, 0.2509], ["N", 0.1667, 0.1667, 0.2509], ["N", 0.3333, 0.5, 0.2509], ["N", 0.5, 0.8333, 0.2509], ["N", 0.5, 0.3333, 0.2509], ["N", 0.6667, 0.6667, 0.2509], ["N", 0.8333, 1.0, 0.2509], ["N", 0.6667, 0.1667, 0.2509], ["N", 0.8333, 0.5, 0.2509], ["N", 0.0, 0.8333, 0.2509], ["N", 1.0, 0.3333, 0.2509], ["H", 0.3333, 1.0, 0.2741], ["H", 0.1667, 0.1667, 0.2741], ["H", 0.3333, 0.5, 0.2741], ["H", 0.5, 0.8333, 0.2741], ["H", 0.6667, 0.6667, 0.2741], ["H", 0.6667, 0.1667, 0.2741], ["H", 0.8333, 0.5, 0.2741], ["H", 0.0, 0.8333, 0.2741], ["H", 1.0, 0.3333, 0.2741], ["O", 0.0511, 0.274, 0.7937], ["O", 0.8861, 0.2794, 0.8616], ["Hf", 0.074, 0.3846, 0.8849], ["Hf", 0.5397, 0.5482, 0.7687], ["O", 0.015, 0.7106, 0.9125], ["Hf", 0.8191, 0.7995, 0.8315], ["O", 0.1688, 0.325, 0.961], ["O", 0.1769, 0.4547, 0.8405], ["O", 0.4066, 0.0672, 0.7869], ["O", 0.2453, 0.5483, 0.9061], ["O", 0.4716, 0.3222, 0.8567], ["O", 0.7605, 0.6136, 0.9062], ["O", 0.6751, 0.0782, 0.8989], ["O", 0.5081, 0.9841, 0.6786], ["Ta", 0.9947, 0.3623, 0.7643], ["O", 0.9485, 0.4556, 0.6791], ["O", 0.6561, 0.825, 0.6801], ["O", 0.6466, 0.3585, 0.6788], ["O", 0.361, 0.6788, 0.6802], ["O", 0.6904, 0.3676, 0.8995], ["Ta", 0.4801, 0.0914, 0.7478], ["Hf", 0.4432, 0.6227, 0.9284], ["O", 0.9979, 0.5458, 0.9606], ["Hf", 0.1763, 0.7232, 0.7493], ["Hf", 0.9201, 0.8315, 0.9232], ["O", 0.6149, 0.805, 0.9587], ["O", 0.5137, 0.002, 0.9549], ["O", 0.8082, 0.6433, 0.6795], ["Hf", 0.3219, 0.5318, 0.712], ["O", 0.0919, 0.6681, 0.8497], ["Ta", 0.3155, 0.1759, 0.8763], ["O", 0.1505, 0.002, 0.9041], ["O", 0.3382, 0.9138, 0.7283], ["O", 0.8897, 0.6168, 0.7966], ["O", 0.7195, 0.7179, 0.7847], ["Ta", 0.208, 0.992, 0.7985], ["Ta", 0.7539, 0.4371, 0.8043], ["O", 0.9962, 0.2198, 0.7364], ["O", 0.605, 0.2771, 0.7327], ["O", 0.4876, 0.516, 0.9566], ["Ta", 0.687, 0.9687, 0.9331], ["O", 0.5923, 0.4112, 0.7856], ["Hf", 0.15, 0.1766, 0.9358], ["Hf", 0.9089, 0.761, 0.7635], ["O", 0.1902, 0.2208, 0.8506], ["O", 0.9717, 0.4665, 0.9082], ["Hf", 0.1815, 0.9969, 0.705], ["O", 0.0419, 0.0158, 0.6815], ["Hf", 0.3522, 0.0006, 0.9337], ["O", 0.5964, 0.0899, 0.8451], ["O", 0.5289, 0.8141, 0.9045], ["O", 0.3438, 0.1466, 0.7324], ["Ta", 0.7089, 0.2311, 0.8724], ["Ta", 0.8378, 0.5108, 0.931], ["Hf", 0.4731, 0.3253, 0.7078], ["O", 0.5444, 0.6826, 0.7299], ["Ta", 0.6988, 0.7042, 0.7035], ["O", 0.7266, 0.3858, 0.8444], ["Hf", 0.5618, 0.9023, 0.8623], ["O", 0.0061, 0.9851, 0.9567], ["O", 0.8501, 0.6797, 0.9572], ["O", 0.1237, 0.4779, 0.7284], ["O", 0.6727, 0.5381, 0.7301], ["O", 0.8063, 0.1123, 0.9587], ["O", 0.8624, 0.339, 0.7293], ["O", 0.2311, 0.1703, 0.794], ["O", 0.9645, 0.6338, 0.7367], ["O", 0.1668, 0.3692, 0.6802], ["O", 0.2034, 0.8336, 0.9583], ["Hf", 0.4941, 0.8578, 0.7104], ["O", 0.4288, 0.1082, 0.8937], ["O", 0.0457, 0.2197, 0.9048], ["O", 0.3769, 0.4788, 0.7981], ["O", 0.1153, 0.9027, 0.7507], ["O", 0.3172, 0.284, 0.9075], ["O", 0.8284, 0.3348, 0.7861], ["O", 0.9388, 0.8283, 0.8679], ["O", 0.2763, 0.8303, 0.9025], ["O", 0.7152, 0.3819, 0.9586], ["O", 0.1177, 0.546, 0.7814], ["O", 0.8532, 0.16, 0.6767], ["Hf", 0.1641, 0.6544, 0.9311], ["Ta", 0.6192, 0.4915, 0.8765], ["O", 0.2092, 0.8011, 0.7918], ["O", 0.8422, 0.8269, 0.7277], ["O", 0.5039, 0.5529, 0.89], ["O", 0.4902, 0.5037, 0.6817], ["Ta", 0.9835, 0.3036, 0.7001], ["Hf", 0.1233, 0.829, 0.875], ["Hf", 0.8038, 0.4668, 0.7097], ["O", 0.3862, 0.4143, 0.7361], ["O", 0.336, 0.1753, 0.6783], ["O", 0.6915, 0.5992, 0.8413], ["O", 0.1692, 0.8458, 0.6804], ["Hf", 0.2147, 0.6474, 0.8227], ["O", 0.9944, 0.8939, 0.8014], ["O", 0.2297, 0.9926, 0.8415], ["O", 0.8069, 0.92, 0.9131], ["Ta", 0.216, 0.3231, 0.8153], ["O", 0.3178, 0.6598, 0.9585], ["O", 0.3107, 0.1348, 0.9574], ["O", 0.3387, 0.6964, 0.7385], ["O", 0.5942, 0.0107, 0.7417], ["O", 0.7125, 0.8875, 0.8428], ["O", 0.4017, 0.7756, 0.8371]]}, "structure_after_r2scan": {"lattice_angstrom": [[9.567, 5.524, 0.0], [-9.567, 5.524, 0.0], [0.0, 0.0, 43.954]], "sites_fractional": [["Ga", 0.9958, 0.4984, 0.638], ["Ga", 0.1666, 0.8345, 0.6396], ["Ga", 0.0042, 0.0032, 0.641], ["Ga", 0.1694, 0.3383, 0.6374], ["Ga", 0.3374, 0.6715, 0.6387], ["Ga", 0.3333, 0.169, 0.6367], ["Ga", 0.4991, 0.5021, 0.639], ["Ga", 0.6658, 0.8368, 0.6371], ["Ga", 0.5, 0.0019, 0.6389], ["Ga", 0.6642, 0.3369, 0.6379], ["Ga", 0.8338, 0.6669, 0.6373], ["Ga", 0.8316, 0.1648, 0.6359], ["N", 0.1661, 0.6661, 0.6254], ["N", 0.3332, 0.0009, 0.6238], ["N", 0.1662, 0.1705, 0.6238], ["N", 0.3351, 0.504, 0.6238], ["N", 0.5007, 0.8363, 0.6229], ["N", 0.499, 0.3371, 0.6231], ["N", 0.6661, 0.6682, 0.6241], ["N", 0.8362, 0.9991, 0.6239], ["N", 0.6664, 0.1704, 0.624], ["N", 0.8325, 0.501, 0.6231], ["N", 0.0, 0.8348, 0.6244], ["N", 0.0009, 0.3349, 0.6232], ["Ga", 0.1668, 0.6669, 0.58], ["Ga", 0.3334, 0.9997, 0.5795], ["Ga", 0.166, 0.1669, 0.5794], ["Ga", 0.3339, 0.5007, 0.5794], ["Ga", 0.5, 0.8338, 0.5791], ["Ga", 0.4999, 0.3341, 0.5791], ["Ga", 0.6663, 0.6666, 0.5795], ["Ga", 0.8345, 0.9993, 0.5794], ["Ga", 0.666, 0.167, 0.5794], ["Ga", 0.8332, 0.5001, 0.579], ["Ga", 0.0004, 0.8341, 0.5799], ["Ga", 0.0006, 0.334, 0.579], ["N", 0.0, 0.5, 0.5647], ["N", 0.1667, 0.8333, 0.5647], ["N", 0.0, 0.0, 0.5647], ["N", 0.1667, 0.3333, 0.5647], ["N", 0.3333, 0.6667, 0.5647], ["N", 0.3333, 0.1667, 0.5647], ["N", 0.5, 0.5, 0.5647], ["N", 0.6667, 0.8333, 0.5647], ["N", 0.5, 0.0, 0.5647], ["N", 0.6667, 0.3333, 0.5647], ["N", 0.8333, 0.6667, 0.5647], ["N", 0.8333, 0.1667, 0.5647], ["Ga", 0.0, 0.5, 0.5202], ["Ga", 0.1667, 0.8333, 0.5202], ["Ga", 0.0, 0.0, 0.5202], ["Ga", 0.1667, 0.3333, 0.5202], ["Ga", 0.3333, 0.6667, 0.5202], ["Ga", 0.3333, 0.1667, 0.5202], ["Ga", 0.5, 0.5, 0.5202], ["Ga", 0.6667, 0.8333, 0.5202], ["Ga", 0.5, 0.0, 0.5202], ["Ga", 0.6667, 0.3333, 0.5202], ["Ga", 0.8333, 0.6667, 0.5202], ["Ga", 0.8333, 0.1667, 0.5202], ["N", 0.1667, 0.6667, 0.5056], ["N", 0.3333, 1.0, 0.5056], ["N", 0.1667, 0.1667, 0.5056], ["N", 0.3333, 0.5, 0.5056], ["N", 0.5, 0.8333, 0.5056], ["N", 0.5, 0.3333, 0.5056], ["N", 0.6667, 0.6667, 0.5056], ["N", 0.8333, 1.0, 0.5056], ["N", 0.6667, 0.1667, 0.5056], ["N", 0.8333, 0.5, 0.5056], ["N", 0.0, 0.8333, 0.5056], ["N", 1.0, 0.3333, 0.5056], ["Ga", 0.1667, 0.6667, 0.4611], ["Ga", 0.3333, 1.0, 0.4611], ["Ga", 0.1667, 0.1667, 0.4611], ["Ga", 0.3333, 0.5, 0.4611], ["Ga", 0.5, 0.8333, 0.4611], ["Ga", 0.5, 0.3333, 0.4611], ["Ga", 0.6667, 0.6667, 0.4611], ["Ga", 0.8333, 1.0, 0.4611], ["Ga", 0.6667, 0.1667, 0.4611], ["Ga", 0.8333, 0.5, 0.4611], ["Ga", 0.0, 0.8333, 0.4611], ["Ga", 1.0, 0.3333, 0.4611], ["N", 0.0, 0.5, 0.4465], ["N", 0.1667, 0.8333, 0.4465], ["N", 0.0, 0.0, 0.4465], ["N", 0.1667, 0.3333, 0.4465], ["N", 0.3333, 0.6667, 0.4465], ["N", 0.3333, 0.1667, 0.4465], ["N", 0.5, 0.5, 0.4465], ["N", 0.6667, 0.8333, 0.4465], ["N", 0.5, 0.0, 0.4465], ["N", 0.6667, 0.3333, 0.4465], ["N", 0.8333, 0.6667, 0.4465], ["N", 0.8333, 0.1667, 0.4465], ["Ga", 0.0, 0.5, 0.402], ["Ga", 0.1667, 0.8333, 0.402], ["Ga", 0.0, 0.0, 0.402], ["Ga", 0.1667, 0.3333, 0.402], ["Ga", 0.3333, 0.6667, 0.402], ["Ga", 0.3333, 0.1667, 0.402], ["Ga", 0.5, 0.5, 0.402], ["Ga", 0.6667, 0.8333, 0.402], ["Ga", 0.5, 0.0, 0.402], ["Ga", 0.6667, 0.3333, 0.402], ["Ga", 0.8333, 0.6667, 0.402], ["Ga", 0.8333, 0.1667, 0.402], ["N", 0.1667, 0.6667, 0.3874], ["N", 0.3333, 1.0, 0.3874], ["N", 0.1667, 0.1667, 0.3874], ["N", 0.3333, 0.5, 0.3874], ["N", 0.5, 0.8333, 0.3874], ["N", 0.5, 0.3333, 0.3874], ["N", 0.6667, 0.6667, 0.3874], ["N", 0.8333, 1.0, 0.3874], ["N", 0.6667, 0.1667, 0.3874], ["N", 0.8333, 0.5, 0.3874], ["N", 0.0, 0.8333, 0.3874], ["N", 1.0, 0.3333, 0.3874], ["H", 0.3333, 1.0, 0.3642], ["H", 0.1667, 0.1667, 0.3642], ["H", 0.3333, 0.5, 0.3642], ["H", 0.5, 0.8333, 0.3642], ["H", 0.6667, 0.6667, 0.3642], ["H", 0.6667, 0.1667, 0.3642], ["H", 0.8333, 0.5, 0.3642], ["H", 0.0, 0.8333, 0.3642], ["H", 1.0, 0.3333, 0.3642], ["Ga", 0.9979, 0.5021, 0.0017], ["Ga", 0.1701, 0.831, 0.0], ["Ga", 0.9996, 0.9948, 0.9999], ["Ga", 0.1677, 0.3336, 0.002], ["Ga", 0.3318, 0.6648, 0.0009], ["Ga", 0.3315, 0.1629, 0.9996], ["Ga", 0.4976, 0.499, 0.9978], ["Ga", 0.6606, 0.8259, 0.0007], ["Ga", 0.5029, 0.9991, 0.9987], ["Ga", 0.6703, 0.3369, 0.9999], ["Ga", 0.8356, 0.6665, 0.9999], ["Ga", 0.8324, 0.1616, 0.9997], ["N", 0.167, 0.665, 0.0157], ["N", 0.3371, 0.9993, 0.0143], ["N", 0.165, 0.1622, 0.015], ["N", 0.3344, 0.5004, 0.0154], ["N", 0.4983, 0.8329, 0.0149], ["N", 0.4993, 0.3322, 0.0128], ["N", 0.6669, 0.6633, 0.014], ["N", 0.8317, 0.9935, 0.0142], ["N", 0.6676, 0.1674, 0.0136], ["N", 0.8326, 0.5015, 0.016], ["N", 0.0034, 0.8315, 0.0144], ["N", 0.9964, 0.3317, 0.0139], ["Ga", 0.1671, 0.6669, 0.0594], ["Ga", 0.3342, 1.0, 0.0586], ["Ga", 0.1665, 0.1655, 0.0591], ["Ga", 0.3342, 0.5005, 0.0592], ["Ga", 0.4995, 0.8337, 0.0591], ["Ga", 0.4998, 0.3336, 0.0581], ["Ga", 0.6666, 0.6658, 0.0586], ["Ga", 0.8333, 0.9989, 0.0588], ["Ga", 0.6664, 0.1667, 0.0584], ["Ga", 0.8331, 0.5005, 0.0596], ["Ga", 0.0006, 0.833, 0.0588], ["Ga", 0.9992, 0.3331, 0.0588], ["N", 0.0, 0.5, 0.0736], ["N", 0.1667, 0.8333, 0.0736], ["N", 0.0, 0.0, 0.0736], ["N", 0.1667, 0.3333, 0.0736], ["N", 0.3333, 0.6667, 0.0736], ["N", 0.3333, 0.1667, 0.0736], ["N", 0.5, 0.5, 0.0736], ["N", 0.6667, 0.8333, 0.0736], ["N", 0.5, 0.0, 0.0736], ["N", 0.6667, 0.3333, 0.0736], ["N", 0.8333, 0.6667, 0.0736], ["N", 0.8333, 0.1667, 0.0736], ["Ga", 0.0, 0.5, 0.1182], ["Ga", 0.1667, 0.8333, 0.1182], ["Ga", 0.0, 0.0, 0.1182], ["Ga", 0.1667, 0.3333, 0.1182], ["Ga", 0.3333, 0.6667, 0.1182], ["Ga", 0.3333, 0.1667, 0.1182], ["Ga", 0.5, 0.5, 0.1182], ["Ga", 0.6667, 0.8333, 0.1182], ["Ga", 0.5, 0.0, 0.1182], ["Ga", 0.6667, 0.3333, 0.1182], ["Ga", 0.8333, 0.6667, 0.1182], ["Ga", 0.8333, 0.1667, 0.1182], ["N", 0.1667, 0.6667, 0.1327], ["N", 0.3333, 1.0, 0.1327], ["N", 0.1667, 0.1667, 0.1327], ["N", 0.3333, 0.5, 0.1327], ["N", 0.5, 0.8333, 0.1327], ["N", 0.5, 0.3333, 0.1327], ["N", 0.6667, 0.6667, 0.1327], ["N", 0.8333, 1.0, 0.1327], ["N", 0.6667, 0.1667, 0.1327], ["N", 0.8333, 0.5, 0.1327], ["N", 0.0, 0.8333, 0.1327], ["N", 1.0, 0.3333, 0.1327], ["Ga", 0.1667, 0.6667, 0.1773], ["Ga", 0.3333, 1.0, 0.1773], ["Ga", 0.1667, 0.1667, 0.1773], ["Ga", 0.3333, 0.5, 0.1773], ["Ga", 0.5, 0.8333, 0.1773], ["Ga", 0.5, 0.3333, 0.1773], ["Ga", 0.6667, 0.6667, 0.1773], ["Ga", 0.8333, 1.0, 0.1773], ["Ga", 0.6667, 0.1667, 0.1773], ["Ga", 0.8333, 0.5, 0.1773], ["Ga", 0.0, 0.8333, 0.1773], ["Ga", 1.0, 0.3333, 0.1773], ["N", 0.0, 0.5, 0.1918], ["N", 0.1667, 0.8333, 0.1918], ["N", 0.0, 0.0, 0.1918], ["N", 0.1667, 0.3333, 0.1918], ["N", 0.3333, 0.6667, 0.1918], ["N", 0.3333, 0.1667, 0.1918], ["N", 0.5, 0.5, 0.1918], ["N", 0.6667, 0.8333, 0.1918], ["N", 0.5, 0.0, 0.1918], ["N", 0.6667, 0.3333, 0.1918], ["N", 0.8333, 0.6667, 0.1918], ["N", 0.8333, 0.1667, 0.1918], ["Ga", 0.0, 0.5, 0.2364], ["Ga", 0.1667, 0.8333, 0.2364], ["Ga", 0.0, 0.0, 0.2364], ["Ga", 0.1667, 0.3333, 0.2364], ["Ga", 0.3333, 0.6667, 0.2364], ["Ga", 0.3333, 0.1667, 0.2364], ["Ga", 0.5, 0.5, 0.2364], ["Ga", 0.6667, 0.8333, 0.2364], ["Ga", 0.5, 0.0, 0.2364], ["Ga", 0.6667, 0.3333, 0.2364], ["Ga", 0.8333, 0.6667, 0.2364], ["Ga", 0.8333, 0.1667, 0.2364], ["N", 0.1667, 0.6667, 0.2509], ["N", 0.3333, 1.0, 0.2509], ["N", 0.1667, 0.1667, 0.2509], ["N", 0.3333, 0.5, 0.2509], ["N", 0.5, 0.8333, 0.2509], ["N", 0.5, 0.3333, 0.2509], ["N", 0.6667, 0.6667, 0.2509], ["N", 0.8333, 1.0, 0.2509], ["N", 0.6667, 0.1667, 0.2509], ["N", 0.8333, 0.5, 0.2509], ["N", 0.0, 0.8333, 0.2509], ["N", 1.0, 0.3333, 0.2509], ["H", 0.3333, 1.0, 0.2741], ["H", 0.1667, 0.1667, 0.2741], ["H", 0.3333, 0.5, 0.2741], ["H", 0.5, 0.8333, 0.2741], ["H", 0.6667, 0.6667, 0.2741], ["H", 0.6667, 0.1667, 0.2741], ["H", 0.8333, 0.5, 0.2741], ["H", 0.0, 0.8333, 0.2741], ["H", 1.0, 0.3333, 0.2741], ["O", 0.0548, 0.2756, 0.7937], ["O", 0.8868, 0.2753, 0.8615], ["Hf", 0.0743, 0.3825, 0.8843], ["Hf", 0.5432, 0.5508, 0.769], ["O", 0.0136, 0.706, 0.9124], ["Hf", 0.8197, 0.7986, 0.8316], ["O", 0.1671, 0.316, 0.9615], ["O", 0.1795, 0.4552, 0.8405], ["O", 0.4106, 0.0682, 0.7873], ["O", 0.2436, 0.5434, 0.9067], ["O", 0.4735, 0.3192, 0.8567], ["O", 0.7598, 0.6106, 0.9067], ["O", 0.6759, 0.079, 0.8992], ["O", 0.5127, 0.9894, 0.6795], ["Ta", 0.9987, 0.3645, 0.7642], ["O", 0.9522, 0.4591, 0.6796], ["O", 0.6612, 0.8277, 0.6801], ["O", 0.6494, 0.3603, 0.6793], ["O", 0.3654, 0.6824, 0.6805], ["O", 0.6888, 0.3642, 0.8998], ["Ta", 0.4834, 0.0929, 0.7482], ["Hf", 0.4421, 0.6208, 0.9286], ["O", 0.9969, 0.5438, 0.9609], ["Hf", 0.1802, 0.7224, 0.7495], ["Hf", 0.9202, 0.8275, 0.9232], ["O", 0.6136, 0.804, 0.9591], ["O", 0.5101, 0.9996, 0.9553], ["O", 0.8127, 0.6454, 0.6798], ["Hf", 0.3259, 0.534, 0.7121], ["O", 0.0948, 0.6618, 0.8508], ["Ta", 0.317, 0.1723, 0.8756], ["O", 0.15, 0.9967, 0.9045], ["O", 0.3411, 0.9145, 0.7289], ["O", 0.8935, 0.6242, 0.7987], ["O", 0.7231, 0.7202, 0.7852], ["Ta", 0.2099, 0.992, 0.798], ["Ta", 0.7592, 0.4425, 0.8048], ["O", 0.0023, 0.2237, 0.7362], ["O", 0.6088, 0.2805, 0.7337], ["O", 0.4846, 0.5146, 0.9572], ["Ta", 0.6868, 0.9664, 0.9329], ["O", 0.5975, 0.4168, 0.7863], ["Hf", 0.149, 0.1719, 0.9353], ["Hf", 0.9134, 0.7651, 0.7639], ["O", 0.1933, 0.2236, 0.8507], ["O", 0.9704, 0.4612, 0.9086], ["Hf", 0.1857, 0.9993, 0.7049], ["O", 0.0446, 0.0164, 0.6817], ["Hf", 0.3488, 0.9964, 0.9336], ["O", 0.5981, 0.0891, 0.8446], ["O", 0.5285, 0.8132, 0.9047], ["O", 0.3484, 0.1484, 0.7327], ["Ta", 0.71, 0.2298, 0.8719], ["Ta", 0.8363, 0.5067, 0.9309], ["Hf", 0.477, 0.3277, 0.7082], ["O", 0.5494, 0.6858, 0.7301], ["Ta", 0.7018, 0.7059, 0.7034], ["O", 0.7327, 0.3904, 0.8449], ["Hf", 0.563, 0.903, 0.8624], ["O", 0.006, 0.9816, 0.957], ["O", 0.85, 0.6776, 0.9575], ["O", 0.1272, 0.4817, 0.7286], ["O", 0.6732, 0.5382, 0.7299], ["O", 0.8034, 0.1086, 0.9592], ["O", 0.8658, 0.3409, 0.7297], ["O", 0.235, 0.1713, 0.7947], ["O", 0.9656, 0.6343, 0.7382], ["O", 0.1707, 0.3728, 0.6804], ["O", 0.2016, 0.8301, 0.9586], ["Hf", 0.4986, 0.861, 0.7109], ["O", 0.4276, 0.1034, 0.8937], ["O", 0.0461, 0.2195, 0.9049], ["O", 0.3819, 0.4824, 0.7987], ["O", 0.1205, 0.9069, 0.7516], ["O", 0.3172, 0.2773, 0.9073], ["O", 0.8367, 0.3422, 0.7871], ["O", 0.9378, 0.8232, 0.8682], ["O", 0.2741, 0.8265, 0.9026], ["O", 0.7148, 0.3807, 0.9591], ["O", 0.1224, 0.5471, 0.7816], ["O", 0.8557, 0.1618, 0.6771], ["Hf", 0.1616, 0.6499, 0.9308], ["Ta", 0.6202, 0.4895, 0.8768], ["O", 0.212, 0.8006, 0.7922], ["O", 0.8446, 0.8274, 0.7281], ["O", 0.5025, 0.5467, 0.891], ["O", 0.4931, 0.5063, 0.6819], ["Ta", 0.9866, 0.3062, 0.7], ["Hf", 0.122, 0.825, 0.8747], ["Hf", 0.807, 0.4685, 0.7102], ["O", 0.3897, 0.4166, 0.7366], ["O", 0.3383, 0.1771, 0.6786], ["O", 0.6906, 0.5998, 0.8419], ["O", 0.172, 0.8464, 0.681], ["Hf", 0.2176, 0.6474, 0.8227], ["O", 0.9984, 0.8964, 0.8021], ["O", 0.2293, 0.9904, 0.8415], ["O", 0.8081, 0.9181, 0.9138], ["Ta", 0.2199, 0.3249, 0.8152], ["O", 0.3148, 0.6559, 0.9588], ["O", 0.3092, 0.1307, 0.9578], ["O", 0.3436, 0.6971, 0.7392], ["O", 0.5974, 0.0115, 0.7426], ["O", 0.7135, 0.8847, 0.8442], ["O", 0.4027, 0.7738, 0.8381]]}, "definitions": "The barrier for holes is the channel's valence edge less the insulator's, and that for electrons is the insulator's conduction edge less the channel's. By our own rule, the glass's valence edge passes over one filled level for every 20 anions, which in oxides usually puts it 0.2 to 0.7 eV under the highest, and with nitrogen can put it further. Its conduction edge passes over up to as many empty levels that are spread over fewer than ten atoms.", "run_times": ["r²SCAN and HSE06 on the channel's crystal (4 atoms): 11 s on 16 vCPUs (Intel Xeon).", "melt, quench and vibrations of the glass with PET-MAD, 6 runs (96 atoms): 2,324 to 2,488 s each on 4 vCPUs (AMD EPYC).", "r²SCAN relaxation of the glass in the DFT code, 6 runs (96 atoms): 133 to 468 s each on 16 vCPUs (AMD EPYC, Intel Xeon).", "levels of the glass in the DFT code, once with HSE06 and twice with dielectric-dependent PBE0, 6 runs (96 atoms): 323 to 641 s each on 16 vCPUs (AMD EPYC, Intel Xeon).", "melt and quench of the insulator on the channel with PET-MAD, 10 runs (273 atoms): 571 to 1,569 s each on 16 vCPUs (AMD EPYC, Intel Xeon).", "r²SCAN relaxation of the stack in the DFT code, 10 runs (363 atoms): 396 to 597 s each on 16 vCPUs (AMD EPYC, Intel Xeon)."]}